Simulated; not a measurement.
{"formula": "Ti2RhIrAs2", "space_group": "Pm", "property": "point defect", "of": {"defect": "S on As's site", "site": ["As", "1b", 0.1239, 0.5, 0.875]}, "method": {"name": "r²SCAN supercell at one k-point, searched from several starting structures in PBEsol, corrected for its size, and set against HSE06's band edges", "program": "VASP 6.6.1, with our DFT code for the band edges and the permittivity, and pydefect 0.10.1 for the correction"}, "notes": ["The remaining notes are on the crystal's structure and ground state.", "The gap in r²SCAN is typically 20 to 30% too narrow, by our tests."], "caution": "Some of these results are doubtful; see the notes after them.", "values": {"host_band_gap_eV": 1.73, "stable_charges": [1, 0], "further_charges_may_be_stable": true, "transition_levels": [{"charges": "+1/0", "above_valence_band_eV": 1.44, "below_conduction_band_eV": 0.28}], "formation_energy_with_fermi_level_at_valence_band_top_eV": {"+1": 0.84, "0": 2.29, "-1": 4.66}, "formation_energy_with_fermi_level_in_mid_gap_eV": 1.71, "growth_for_these_energies": {"favours_the_defect": "most", "chemical_potentials_from_elements_at_0_K_eV": {"S": -1.52, "As": -0.62}, "in_equilibrium_with": ["solid Ti₃Rh₂IrAs₃ from our own calculations", "solid IrAs₂ from the Materials Project", "solid TiIr₃ from the Materials Project", "solid Ti₃S₄ (structure by analogy)"]}, "unpaired_electrons": {"+1": 0, "0": 1}, "capture_of_a_carrier": {"charge_before": 0, "captures": "hole", "zero_phonon_line_eV": 1.44, "relaxation_energy_eV": 0.04, "mean_phonon_energy_meV": null, "huang_rhys_factor": null, "classical_barrier_to_nonradiative_capture_eV": null, "emission_peak_if_radiative_eV": 1.41, "emission_width_at_300_K_eV": 0.1}}, "structure": {"cell": {"a": 7.2, "b": 4.158, "c": 13.784, "beta": 100.03}, "sites": [["Ti", "1a", 0, 0, 0], ["Ti", "1a", 0.2481, 0, 0.7498], ["Ti", "1a", 0.4985, 0, 0.5006], ["Ti", "1a", 0.7496, 0, 0.2486], ["Ti", "1b", 0.0017, 0.5, 0.5008], ["Ti", "1b", 0.2491, 0.5, 0.2484], ["Ti", "1b", 0.4999, 0.5, 0.0008], ["Ti", "1b", 0.7517, 0.5, 0.751], ["Rh", "1a", 0.187, 0, 0.5628], ["Rh", "1a", 0.6875, 0, 0.0615], ["Rh", "1a", 0.9373, 0, 0.8132], ["Rh", "1b", 0.1865, 0.5, 0.0616], ["Ir", "1a", 0.4375, 0, 0.3124], ["Ir", "1b", 0.4377, 0.5, 0.813], ["Ir", "1b", 0.688, 0.5, 0.5627], ["Ir", "1b", 0.9373, 0.5, 0.3127], ["As", "1a", 0.1251, 0, 0.3755], ["As", "1a", 0.3745, 0, 0.1239], ["As", "1a", 0.6256, 0, 0.8752], ["As", "1a", 0.8759, 0, 0.6259], ["As", "1b", 0.1239, 0.5, 0.875], ["As", "1b", 0.374, 0.5, 0.625], ["As", "1b", 0.6247, 0.5, 0.375], ["As", "1b", 0.8744, 0.5, 0.1241]], "relaxed_in": "r²SCAN", "starting_structure": "a calculated one from the Open Quantum Materials Database"}, "ground_state": {"method": "r²SCAN", "program": "our DFT code", "energy_above_hull_meV_per_atom": 0, "magnetic_order": "none"}, "notes_on_the_results": {"notes": ["Charges from +1 to −1 were calculated, in a supercell of 96 atoms whose images lie 11.0 Å apart. There, at one mean-value k-point, away from Γ, VASP relaxed ten defect structures with PBEsol, and then, with r²SCAN, the best at each charge that the defect held. A relaxation stops, often at its first step in the second functional, once it is predicted to gain under 4 meV more in the first or 8 meV in the second, and that gain is counted. One that runs out of steps may have up to 50 meV left. The size correction (after Kumagai and Oba) uses a static permittivity of 24. Of three sites it is on the one that is lowest at a charge of +1, by 0.01 and 0.26 eV in PBEsol. Its other charges were started only there, and on another site its levels may differ. Of the eight sites that As has, only three were calculated.", "Aligned by the mean electrostatic potential, HSE06's valence-band top lies 0.23 eV below r²SCAN's, and its conduction-band bottom 0.38 eV above r²SCAN's, whose gap is 1.12 eV with the supercell's settings. These values leave out spin–orbit coupling, which narrows the ground state's gap by 0.10 eV. Unless it is said below, a deep level stays put while those edges move, so its depth changes by that edge's shift.", "At a charge of +1, it has 3 Rh at 2.49 Å, 1 Ir at 2.51 Å and 6 Ti at 2.92 to 2.96 Å, where As had 3 Rh at 2.54 Å, 1 Ir at 2.55 Å and 6 Ti at 2.92 to 2.95 Å. At a charge of 0, with one unpaired electron and 59% of the atoms' spin on six Ti, it has 3 Rh at 2.49 Å, 1 Ir at 2.53 Å and 6 Ti at 2.93 to 2.98 Å, where As had 3 Rh at 2.54 Å, 1 Ir at 2.55 Å and 6 Ti at 2.92 to 2.95 Å.", "At a charge of 0 the defect can capture a hole from the valence-band top, which frees 1.44 eV. The atoms then move, by 0.5 amu^½ Å in mass-weighted distance, and give 0.04 eV to phonons, so the emission peaks at 1.41 eV. Of that relaxation, 0.02 eV is the correction for the cell's size, mostly for the ions' polarisation beyond it. The motion and its forces are only those within the cell. They relax too little within the cell for the phonons' energy to be told from noise, but by a classical estimate the band is 0.10 eV wide at half its height at 300 K. As it came, that energy is 27 meV, for a Huang–Rhys factor of 1.3, which is only for information. The two states' parabolas cross 13.9 eV up, which is the classical barrier to capture without light. Any error in HSE06's gap passes into these energies. With so little relaxation the barrier can't be told from noise either. In our tests in GaN, this method's emission peaks were 0.15 to 0.9 eV too low.", "This method has missed carriers that trap themselves on low-spin Co in its oxides, so it may miss one on Ir and Rh here, and a level near a band edge may in truth be deeper. At a charge of −1 the extra electrons spread widely from each of the search's usual starting structures that settled in PBEsol, whose conduction band lies too low. So three distorted starting structures were relaxed again at a k-point where that band lies 0.06 eV higher. None gave a settled structure with those electrons localised in the gap. A DX centre isn't ruled out.", "At a charge of −1, where it isn't stable, the last carriers may be the band's own, which only so small a cell holds near the defect. Only the nearest neighbours are listed, so longer bonds may be left out."], "on_the_method": {"known_error": "Twenty donors' levels were 0.15 eV from measured ones on average, but the seven deeper than 0.1 eV were 0.4 off and the worst 1.4; formation energies were 0.5 eV off for Schottky and Frenkel pairs, nearly all in halides, and a like calculation of neutral oxygen vacancies was 0.8 eV off."}}, "run_times": {"this_property": ["Our DFT code, r²SCAN single point (24 atoms, 30 k-points): 29 s on 4 vCPUs (AMD EPYC).", "Our DFT code, HSE06 single point with band energies (24 atoms, 40 k-points, bands at 4 k-points): 4.5 min on 32 vCPUs (AMD EPYC).", "Our DFT code, r²SCAN single point with band energies (24 atoms, 48 k-points, bands at 4 k-points): 16 s on 16 vCPUs (AMD EPYC).", "Our DFT code, r²SCAN DFPT Γ-point phonons, permittivity and Born charges with their ground state (24 atoms, 70 k-points, further k-points of its own for the field's response): 5.5 min on 16 vCPUs (AMD EPYC).", "pydefect, finite-size charge corrections, 12 runs: 2 to 4 s each on 4 vCPUs, summing to 33 s.", "Its runs, timed or not, include those on the perfect crystal, and any on an element, but not those behind its hull of competing phases."]}}